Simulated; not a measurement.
{"formula": "CaScRuO6", "space_group": "P-31c", "property": "a calculation that gave no result", "of": {"calculation": "the phonons' Boltzmann equation", "settings": {"functional": "r2SCAN", "temperature": 300, "grain": 100}}, "method": {"name": "the phonons' Boltzmann equation, for the crystal as relaxed in r²SCAN", "program": "dft"}, "notes": ["The remaining notes are on the crystal's structure and ground state.", "Without a U, r²SCAN can turn an insulating oxide or halide with moments into a metal.", "r²SCAN can give a metal moments that are too large, or that the real one lacks, and can choose the wrong order."], "caution": "The crystal's structure or ground state is in some doubt; see the notes after the results.", "structure": {"cell": {"a": 5.239, "c": 9.797}, "sites": [["Ca", "2b", 0, 0, 0], ["Sc", "2c", "1/3", "2/3", 0.25], ["Ru", "2d", "2/3", "1/3", 0.25], ["O", "12i", 0.0291, 0.3781, 0.642]], "relaxed_in": "r²SCAN", "starting_structure": "a calculated one from the Alexandria database"}, "ground_state": {"method": "r²SCAN", "program": "dft", "energy_above_hull_meV_per_atom": 150, "magnetic_order": "ferromagnetic"}, "notes_on_the_results": {"notes": ["The conductivity isn't settled, since in 1 of the first 2 pairs of displaced supercells the electrons settled with other magnetic moments than the crystal's at rest. The supercells have other k-points and another smearing than the ground state, which can change a metal's moments too.", "The remaining notes are on the crystal's structure and ground state.", "The Ru ions lie on a symmetry axis and, by a rough count from the net moment, may have their d level partly filled. Uniform strains that split it led to no clearly lower state, but no run started from a Jahn–Teller distortion that alternates from ion to ion. So r²SCAN could have missed a gap that needs such a distortion, or an order of the orbitals or charges.", "The ground state leaves out spin–orbit coupling, which is strong on Ru, and can change or remove the moments, and with them the order and any gap."]}, "run_times": {"this_calculation": ["Drawing of randomly displaced supercells: 2 s on 4 vCPUs (AMD EPYC).", "r²SCAN single point, 4 runs (spin-polarised): from 2.2 min (90 atoms, 18 k-points) to 3.1 min (54 atoms, 3×3×3 k-mesh) on 16 vCPUs (Intel Xeon), summing to 11 min.", "Together these used 2.8 vCPU-hours."]}}